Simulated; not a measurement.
{"formula": "LaV2Al20", "space_group": "Fd-3m", "property": "surface energy and work function", "of": {"face": "(1 1 0)", "terminations": ["5 Al, with 2 Al at 0.98 Å beneath it as cut", "LaVAl5, with 5 Al at 1.39 Å beneath it as cut"]}, "method": {"name": "r²SCAN on a slab", "program": "dft", "known_error": "In our r²SCAN tests, work functions were 0.2 eV too low on average and up to 0.7 (37 faces of 16 crystals), and five elements' mean surface energies within 21% of measurement; compounds' are untested."}, "notes": ["The surface stress is rough: in our test on one face of a metal, it went from 0.8 to 1.9 N/m with the mesh and the thickness.", "The slab's two sides differ, so its energy and stress are their means, and any pair of numbers is in the order of the terminations.", "The slab is bare and stoichiometric. A learned potential (PET-OMat) chose its cut and starting positions, from which r²SCAN relaxed it, with its middle held. A reconstruction may have been missed, and no other thickness was tried."], "values": {"mean_surface_energy_J_per_m2": 1.3, "work_function_eV": [4.12, 3.91], "mean_tensile_surface_stress_averaged_over_directions_N_per_m": 1.5, "outer_atoms_move_out_from_slab_middle_A": [{"Al": {"least": -0.1, "greatest": 0.02}}, {"La": -0.03, "V": -0.23, "Al": {"least": -0.42, "greatest": 0.37}}]}, "structure": {"origin_choice": 2, "cell": {"a": 14.488}, "sites": [["La", "8a", 0.125, 0.125, 0.125], ["V", "16d", 0.5, 0.5, 0.5], ["Al", "16c", 0, 0, 0], ["Al", "48f", 0.4874, 0.125, 0.125], ["Al", "96g", 0.0584, 0.0584, 0.3268]], "relaxed_in": "r²SCAN", "starting_structure": "a measured one from the Crystallography Open Database", "slab": {"atoms": 92, "thickness_A": 10.2, "surface_cell": {"a": 10.24, "b": 14.49, "gamma": 90.0}}}, "ground_state": {"method": "r²SCAN", "program": "dft", "energy_above_hull_meV_per_atom": 0, "magnetic_order": "none"}, "notes_on_the_results": {"notes": ["The cut breaks 37.7 Al–Al (2.70 to 3.11 Å), 8.1 La–Al (3.14 to 3.23 Å) and 6.7 V–Al (2.57 to 2.78 Å) bonds per nm², for the two new faces together.", "Another cut of this face gives 1.37 J/m²."]}, "run_times": {"this_property": ["The learned potential PET-OMat, first guess at the structure, which DFT may not use (46 atoms): 13 s on 4 vCPUs (AMD EPYC).", "The learned potential PET-OMat, screening and relaxations of candidate slabs, 4 runs: from 66 s (at most 112 atoms, 1 face) to 4.2 min (at most 200 atoms, 4 faces) on 16 vCPUs (AMD EPYC), summing to 8.8 min.", "r²SCAN relaxation in a fixed cell, 6 runs (92 atoms, cell with vacuum): from 47 s (16 k-points, 5 steps) to 3.1 min (16 k-points, 9 steps) on 16 vCPUs (AMD EPYC), summing to 8.6 min.", "r²SCAN single point, 9 runs: from 46 s (92 atoms, 36 k-points, cell with vacuum) to 1.8 min (46 atoms, 312 k-points) on 16 vCPUs (AMD EPYC), summing to 11 min.", "Together these used 7.6 vCPU-hours.", "These runs were for 6 cuts of its faces together."]}}